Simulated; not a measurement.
{"formula": "Mo3Si", "space_group": "Pm-3n", "property": "the elastic constants, and the bulk, shear and Young's moduli", "method": {"name": "small strains, starting from the crystal as relaxed in PBEsol", "program": "our DFT code", "run_in": "PBEsol", "as_run": ["Our DFT code strained the relaxed crystal, in PBEsol."], "in_general": "The cell is strained slightly along each independent direction, its atoms are relaxed, and the elastic constants are read from the stresses, in the ground state's own method and magnetic order. The moduli are Hill's means for a dense polycrystal at 0 K. They say how a perfect crystal gives at first, and nothing of when it yields or breaks. Our DFT code, VASP or ABINIT gives the forces and stresses, and our own scripts fit the constants to them. Outside our DFT code they also relax the atoms, and they correct VASP's stress for its cutoff."}, "notes": ["Our DFT code strained the relaxed crystal, in PBEsol."], "structure": {"cell": {"a": 4.861}, "sites": [["Mo", "6c", 0.25, 0, 0.5], ["Si", "2a", 0, 0, 0]], "relaxed_in": "PBEsol", "starting_structure": "a measured one from the Crystallography Open Database"}, "values": {"bulk_modulus_in_GPa": 269, "shear_modulus_in_GPa": 139, "Young's_modulus_in_GPa": 356}, "notes_on_the_results": {"notes": ["Elastic constants in GPa (atoms relaxed under strains of about 2%): C₁₁ = 503, C₁₂ = 152, C₄₄ = 119.", "A polycrystal, by Hill's mean: bulk modulus 269 GPa, shear modulus 139 GPa, Young's modulus 356 GPa, Poisson's ratio 0.28."]}, "run_times": {"this_calculation": ["Our DFT code, PBEsol relaxation in a fixed cell for the elastic constants, 2 runs (8 atoms, 14×14×14 k-mesh, 4 steps): 36 to 80 s each on 16 vCPUs (Intel Xeon)."]}}